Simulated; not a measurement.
{"formula": "TiTaNi3", "space_group": "C2/m", "property": "magnetic ground state among collinear orders", "method": {"name": "r²SCAN", "program": "dft", "known_error": "On metals of V to Ni other than oxides and halides in our tests, it told rightly whether a magnet has a net moment or is an antiferromagnet in 82 of 96, made strong magnets' net moments 14% too large on average, and gave moments to 13 of 22 that have no magnetic order. Its competing phases and elements may have used any of our builds. Put on one zero, their energies agreed within 0.13 meV per atom in nine of ten, but about one magnetic run in fifty ended in another state."}, "notes": ["The moments are spins alone, and a site's is that within a sphere whose radius is about 0.4 of its atom's shortest bond.", "A label such as Ni2 counts that element's sites, in the structure's order.", "The values with spin–orbit coupling rest on a further run, with no atom moved and the spins started along c. All the others leave it out.", "Plain r²SCAN's moments in the antiferromagnetic metals that we tested were about right where the measured ones are large, but 1 to 2 μB too high where those are about 2 μB or less. Plain r²SCAN also gives moments, small or large, to many metals that have no magnetic order."], "caution": "Some of these results are doubtful; see the notes after them.", "values": {"magnetic_order": "antiferromagnetic", "kind_of_order_is_decided_in_this_method": true, "net_moment_μB_per_formula_unit": 0.0, "site_moments_μB": {"Ni2": [0.58, -0.58]}, "with_spin_orbit": {"sizes_of_spin_moments_μB": {"Ni": {"from": 0.01, "to": 0.56}}}, "without_it_on_the_same_k_points": {"sizes_of_spin_moments_μB": {"Ni": {"from": 0.01, "to": 0.58}}}, "list_of_orders": [{"order": "the ground state's order (spins opposed in all of the Ni2–Ni2 pairs at 2.79 Å, all at 3.50 Å and all at 6.91 Å)", "energy_meV_per_magnetic_atom": -9.2}, {"order": "spins opposed in all of the Ni2–Ni2 pairs at 2.79 Å, all at 3.50 Å and none at 6.91 Å (0.4 μB on Ni)", "energy_meV_per_magnetic_atom": -8.6}, {"order": "spins opposed in none of the Ni2–Ni2 pairs at 2.79 Å, all at 3.50 Å and all at 6.91 Å (0.3 μB on Ni)", "energy_meV_per_magnetic_atom": -4.6}, {"order": "spins opposed in none of the Ni2–Ni2 pairs at 2.79 Å, all at 3.50 Å and none at 6.91 Å (0.3 μB on Ni)", "energy_meV_per_magnetic_atom": -3.3}, {"order": "parallel spins (0.1 μB on Ni)", "energy_meV_per_magnetic_atom": 0}]}, "structure": {"cell": {"a": 13.46, "b": 4.4, "c": 4.439, "beta": 91.14}, "sites": [["Ti", "4i", 0.137, 0, 0.2488], ["Ta", "4i", 0.3567, 0, 0.2361], ["Ni", "4i", 0.0517, 0, 0.7461], ["Ni", "4i", 0.2513, 0, 0.7096], ["Ni", "4i", 0.4507, 0, 0.7431]], "relaxed_in": "r²SCAN", "starting_structure": "a calculated one from the Alexandria database"}, "ground_state": {"method": "r²SCAN", "program": "dft", "energy_above_hull_meV_per_atom": 77}, "notes_on_the_results": {"notes": ["By their coarse meshes of k-points, the list's energies can be several meV off.", "Spins are opposed in all of the Ni2–Ni2 pairs at 2.88 Å and in all at 3.39 Å. The spins form alternating (110) layers, 2.1 Å apart. Only some starts reach its moments, and DFT often gives such a metal moments that the real one lacks, so this one's may not be real.", "This is the lowest state found from 13 collinear starts. The list's distances and energies, per magnetic atom, are from rougher runs with fewer k-points, on the structure relaxed from parallel spins. With the two compared states relaxed and with the full k-points, this state lies 17.4 meV per magnetic atom below parallel spins. The list leaves out further states, from +0.8 up. The atoms that count as magnetic here are 1/3 of the Ni."]}}